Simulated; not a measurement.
{"formula": "YTaO4", "space_group": "P2/c", "property": "point defect", "of": {"defect": "W on Ta's site"}, "method": {"name": "HSE06 supercell at one k-point, with the atoms held where r²SCAN left them after a search in PBEsol, and corrected for its size", "program": "VASP 6.6.1, with our DFT code for the band gap and the permittivities, and pydefect 0.10.1 for the correction", "known_error": "Twenty donors' levels were 0.13 eV from measured ones on average, but the eight deeper than 0.1 eV were 0.3 off and the worst 1.2."}, "notes": ["Charges from +1 to −3 were calculated, in a supercell of 72 atoms whose images lie 9.5 Å apart. There, at one mean-value k-point, away from Γ, VASP relaxed 19 defect structures with PBEsol, and then, with r²SCAN, the best at each charge that the defect held. A relaxation stops, often at its first step in the second functional, once it is predicted to gain under 4 meV more in the first or 8 meV in the second, and that gain is counted. One that runs out of steps may have up to 50 meV left. The size correction (after Kumagai and Oba) uses a static permittivity of 13 to 21 by axis.", "Each charge's spin was chosen in PBEsol, at a k-point that splits degenerate levels, so a higher one may be the true one. Only the nearest neighbours are listed, so longer bonds may be left out.", "The remaining notes are on the crystal's structure and ground state.", "In a wide-gap oxide of Ti, V, Nb, Ta, Mo or W, the gap in r²SCAN is typically 0 to 15% below the measured edge of absorption, by our tests."], "caution": "Some of these results are doubtful; see the notes after them.", "values": {"host_band_gap_eV": 5.67, "stable_charges": [1, 0, -1, -3], "transition_levels": [{"charges": "+1/0", "above_valence_band_eV": 3.7, "below_conduction_band_eV": 1.98}, {"charges": "0/-1", "above_valence_band_eV": 4.61, "below_conduction_band_eV": 1.06}, {"charges": "-1/-3", "above_valence_band_eV": 5.59, "below_conduction_band_eV": 0.08}]}, "structure": {"cell": {"a": 5.115, "b": 5.459, "c": 5.305, "beta": 96.46}, "sites": [["Y", "2e", 0, 0.234, 0.25], ["Ta", "2f", 0.5, 0.6947, 0.25], ["O", "4g", 0.2512, 0.0841, 0.5994], ["O", "4g", 0.2683, 0.4367, 0.9925]], "relaxed_in": "r²SCAN", "starting_structure": "a measured one from the Crystallography Open Database"}, "ground_state": {"method": "r²SCAN", "program": "our DFT code", "energy_above_hull_meV_per_atom": 0, "magnetic_order": "none"}, "notes_on_the_results": {"notes": ["VASP then ran HSE06 on five of the defect's structures and on the perfect cell, with the atoms held. Those are the states that were stable in r²SCAN or might become so, and the hybrid hasn't tested any other charge. The valence-band top is the perfect cell's highest level, moved by r²SCAN's step from its k-point to the true top, and the gap of 5.7 eV is HSE06's by our DFT code. These values leave out spin–orbit coupling, which narrows the ground state's gap by 0.03 eV.", "As the Fermi level rises through the gap, the defect's charge goes from +1 to 0, then −1, then −3. (+1/0) lies 3.70 eV above the valence-band top and 1.98 eV below the conduction-band bottom. (0/−1) lies 4.61 eV above the valence-band top and 1.06 eV below the conduction-band bottom. (−1/−3) lies 5.59 eV above the valence-band top and 0.08 eV below the conduction-band bottom. It takes more than one electron at once (negative U), and there the charge −2 lies 0.48 eV higher.", "Counting from the valence-band top, the study from r²SCAN's energies, in the same gap, has (+1/0) at 3.85 eV; (0/−1) at 4.70 eV; (−1/−3) at 5.51 eV.", "At a charge of +1, it has 6 O at 1.80 to 2.16 Å, where Ta had 6 O at 1.87 to 2.21 Å. At a charge of 0, with one unpaired electron and 85% of the atoms' spin on one W, it has 6 O at 1.85 to 2.21 Å, where Ta had 6 O at 1.87 to 2.21 Å. At a charge of −1, with two unpaired electrons and 88% of the atoms' spin on one W, it has 6 O at 1.95 to 2.23 Å, where Ta had 6 O at 1.87 to 2.21 Å. At a charge of −3, it has 6 O at 1.93 to 2.30 Å, where Ta had 6 O at 1.87 to 2.21 Å, and lies 0.4 Å off the site.", "Where W has a partly filled d or f shell, its levels are less sure, since its structures and spins are r²SCAN's, and a hybrid too can misplace such a shell. That near the conduction-band bottom, and at so high a charge, (−1/−3) may not lie in the gap at all, given the error of the correction for the cell's size.", "In the study in r²SCAN, the last electron at a charge of −3 is bound hardly more deeply, if at all, than one that traps itself in the perfect crystal, which gains 0.49 eV with its self-interaction avoided. So it may belong or pass to the host, and that charge may not be stable. In such a compound of Ta, HSE06's gap may be too wide as well as too narrow, and the levels' depths err with it."]}, "run_times": {"this_property": ["Our DFT code, r²SCAN single point (12 atoms, 72 k-points): 7 s on 4 vCPUs (AMD EPYC).", "Our DFT code, HSE06 single point with band energies (12 atoms, 40 k-points, bands at 4 k-points): 84 s on 16 vCPUs (Intel Xeon).", "Our DFT code, r²SCAN single point with band energies (12 atoms, 126 k-points, bands at 4 k-points): 8 s on 4 vCPUs (AMD EPYC).", "Our DFT code, r²SCAN DFPT Γ-point phonons, permittivity and Born charges with their ground state (12 atoms, 72 k-points, further k-points of its own for the field's response): 16 s on 16 vCPUs (AMD EPYC).", "pydefect, finite-size charge corrections, 25 runs: 2 to 3 s each on 4 vCPUs, summing to 63 s.", "Its runs, timed or not, include those on the perfect crystal, and the semilocal search for the defect's structures."]}}